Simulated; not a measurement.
{"formula": "PdNpCl6", "space_group": "C2/m", "property": "effective masses", "method": {"name": "r²SCAN+rVV10 without spin–orbit coupling or phonons, as the bare bands' conductivity masses, averaged over each edge's carriers at 300 K", "program": "The DFT code and BoltzTraP2 26.3.1"}, "notes": ["A carrier's mass is the harmonic mean over directions.", "The distance to the next band is the least at one k-point, among the states within 0.1 eV of the edge.", "The moments are held in their order, which a real crystal may have lost at 300 K. Another order, even of nearly the same energy, can halve or double a heavy mass.", "Values are capped at 50 mₑ. A heavier mass is only rough, and the interpolation's noise can make it far too light.", "In reality an actinide's 5f bands are much changed by spin–orbit coupling and by correlation, which are left out, so the figures for any edge that is made of them are only a rough guide.", "The remaining notes are on the crystal's structure and ground state.", "A partly filled 5f shell has several states in r²SCAN, and a calculation can end in one that is up to 0.1 eV per atom above the lowest, with another gap and another ranking of the magnetic orders.", "The ground state's moments on neptunium are the spins alone, without the orbital moments that spin–orbit coupling brings. The real moments on neptunium, and their order, may be quite different, or they may vanish.", "r²SCAN puts the filled 5f levels of neptunium too high and the empty ones too low, so the real gap may be much wider than r²SCAN's, as it was by 1.5 to 2 eV in our tests of three dioxides.", "r²SCAN+rVV10 can choose the wrong magnetic order, or give one to a crystal that really has none."], "caution": "Some of these results are doubtful; see the notes after them.", "structure": {"cell": {"a": 6.648, "b": 10.507, "c": 7.267, "beta": 122.39}, "sites": [["Pd", "2a", 0, 0, 0], ["Np", "2c", 0, 0, 0.5], ["Cl", "4i", 0.4477, 0, 0.7268], ["Cl", "8j", 0.011, 0.1631, 0.224]], "relaxed_in": "r²SCAN+rVV10", "starting_structure": "a calculated one from the Alexandria database"}, "values": {"electron_mass_mₑ": 3.4, "electron_masses_by_direction_mₑ": {"along c": 1.3, "along b": 8.6, "normal to the bc plane": "over 50"}, "electron_density_of_states_mass_mₑ": 9.0, "effective_density_of_conduction_states_at_300_K_per_cm3": 6.7e+20, "distance_to_the_next_conduction_band_of_its_spin_eV": 0.08, "hole_mass_mₑ": 9.3, "hole_masses_by_direction_mₑ": {"at 13° from the normal to the bc plane": 4.5, "at 13° from c": 15, "along b": 30}, "hole_density_of_states_mass_mₑ": 11, "effective_density_of_valence_states_at_300_K_per_cm3": 9.1e+20, "distance_to_the_next_valence_band_of_its_spin_eV": 0.06}, "ground_state": {"method": "r²SCAN+rVV10", "program": "dft", "energy_above_hull_meV_per_atom": 38, "magnetic_order": "antiferromagnetic"}, "notes_on_the_results": {"notes": ["Electrons: 1.33 mₑ along c, 8.60 along b and 100 normal to the bc plane, with a harmonic mean of 3.43. Their density-of-states mass, with all bands and valleys, is 8.97 mₑ. At the edge's own wavevector, the next band of its spin lies 0.31 eV higher. Among the states within 0.1 eV of the edge, that vertical distance falls to about 0.08 eV.", "The gap of these bands, 1.21 eV, is well under HSE06's, 2.57, so their edges may be other states than the real ones, or have other shapes.", "The magnetic cell is twice as large as the crystal's primitive cell. That folds the bands, so the next band can be the same one, brought from another wavevector."], "on_the_method": {"known_error": "We have no test on magnets or on bands as narrow as its electrons' and holes', whose masses depend strongly on the functional, and whose real carriers often hop as small polarons."}}, "run_times": {"this_property": ["r²SCAN+rVV10 single point with band energies, 6 runs (16 atoms, 96 k-points, spin-polarised): from 67 s (bands at 1 k-point) to 3.1 min (bands at 320 k-points) on 16 vCPUs (Intel Xeon), summing to 14 min.", "BoltzTraP2, band interpolation and Boltzmann transport (16 atoms, 18 bands, 564 irreducible k-points): 13 s on 4 vCPUs (AMD EPYC).", "Together these used 3.7 vCPU-hours."]}}